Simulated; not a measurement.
{"formula": "CaYGa2", "space_group": "Fm-3m", "property": "orbital make-up of the electronic states", "method": {"name": "r²SCAN, with Löwdin's projections of the states", "program": "our DFT code", "known_error": "In our tests on 61 crystals, our DFT code and VASP agreed within 0.05 eV on a centre and 1 point on a share nine times in ten, but another choice of orbitals often changes a share by 10 to 60% of itself, and typically moves a centre by 0.1 eV, or by 0.3 for an early metal's d and 0.7 for a metal's p."}, "notes": ["Our DFT code projects the states on free atoms' orbitals, made orthogonal by Löwdin's method, and our own script averages over energy, so counts and shares are approximate.", "A shell's centre is the mean energy of the middle 80% of its filled states, over all its element's atoms, and its marks are the means around their 10% and 90% points. Its count includes its share of the bonds, so a formally empty shell has one too.", "Energies are from the Fermi level, and states are counted down to −17 eV. A shell may have gaps between its marks, so its centre is a mean and needn't be a level. Weight in a distant band can pull a mark far out, and the centre too.", "Densities of states are of both spins, and are converged to about 5%, except beside narrow peaks and in dips. Those at the Fermi level are averaged over about 0.1 eV, so beside a steep edge they take in its tail.", "The rest of the states lies in shells that aren't named, such as most elements' outer s, or in no orbital, as between the atoms. Most metals' empty p shells aren't projected on, so their neighbours' counts and shares take in part of that weight.", "The empty d shell of Ca is projected on for the shares, and not for the counts.", "The d shells of Ca and Y are wide enough to take in part of the neighbours' states, so their weight in the filled states and at the Fermi level can be too high."], "values": {"filled_shells": {"Y 4d": {"electrons_per_atom": 2.1, "centre_eV": -2.32, "lower_mark_eV": -6.1, "upper_mark_eV": -0.4}, "Ga 4s": {"electrons_per_atom": 1.4, "centre_eV": -6.23, "lower_mark_eV": -7.5, "upper_mark_eV": -3.6}, "Ga 4p": {"electrons_per_atom": 2.5, "centre_eV": -1.84, "lower_mark_eV": -4.7, "upper_mark_eV": -0.5}}, "states_at_the_fermi_level_per_eV_per_atom": 0.45, "mean_states_per_eV_per_atom_in_ranges_from_the_fermi_level": {"−1.5 to 0 eV": 0.5, "−0.3 to 0 eV": 0.48, "0 to 0.3 eV": 0.46, "0 to 1.5 eV": 0.7}, "shares_at_the_fermi_level_percent": {"Ga 4p": 40, "Y 4d": 34, "Ca 3d": 19, "Ga 4s": 4, "the rest": 3}, "states_at_the_fermi_level_per_eV_per_atom_of_its_element": {"Ca 3d": 0.34, "Y 4d": 0.61, "Ga 4s": 0.033, "Ga 4p": 0.36}}, "structure": {"cell": {"a": 7.199}, "sites": [["Ca", "4a", 0, 0, 0], ["Y", "4b", 0.5, 0.5, 0.5], ["Ga", "8c", 0.25, 0.25, 0.25]], "relaxed_in": "r²SCAN", "starting_structure": "a calculated one from the Alexandria database"}, "ground_state": {"method": "r²SCAN", "program": "our DFT code", "energy_above_hull_meV_per_atom": 101, "magnetic_order": "none"}, "notes_on_the_results": {"notes": ["Within 1.5 eV of the Fermi level the density of states, per eV and atom and averaged over about 0.1 eV, is highest (1.69) at the upper end of that range. Within 1.5 eV of the Fermi level it is lowest (0.35) at −0.70 eV."]}, "run_times": {"this_property": ["Our DFT code, r²SCAN single point with density of states, 2 runs (4 atoms, 9×9×9 k-mesh, 16×16×16 k-mesh for the density of states): 6 s each on 4 vCPUs (AMD EPYC).", "Of these, the runs added for the analysis of the shells (methods run: r²SCAN) used 24 vCPU-seconds.", "Of these, the runs added for the analysis of the Fermi level (methods run: r²SCAN) used 24 vCPU-seconds.", "A calculation may also rest on runs that weren't added for it."]}}